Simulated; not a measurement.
{"formula": "Na3Mn2Se4", "space_group": "C2/c", "property": "magnetic ground state among collinear orders", "method": {"name": "r²SCAN+rVV10", "program": "dft", "known_error": "On insulators without a U in our tests, it told rightly whether a magnet has a net moment or is an antiferromagnet in 124 of 135, missed measured ordered moments by 0.4 μB on average, and gave an order to 9 of 22 that really have none. Its competing phases and elements may have used any of our builds. Put on one zero, their energies agreed within 0.13 meV per atom in nine of ten, but about one magnetic run in fifty ended in another state."}, "notes": ["The moments are spins alone, and a site's is that within a sphere whose radius is about 0.4 of its atom's shortest bond.", "A label such as Se2 counts that element's sites, in the structure's order.", "Without a U, the gap in r²SCAN+rVV10 of a compound with moments on an open d shell can be several times too narrow."], "caution": "Some of these results are doubtful; see the notes after them.", "structure": {"cell": {"a": 13.105, "b": 10.182, "c": 6.345, "beta": 92.75}, "sites": [["Na", "4e", 0, 0.104, 0.25], ["Na", "8f", 0.1171, 0.3714, 0.975], ["Mn", "8f", 0.206, 0.1284, 0.5815], ["Se", "8f", 0.1121, 0.332, 0.486], ["Se", "8f", 0.155, 0.0874, 0.9405]], "relaxed_in": "r²SCAN+rVV10", "starting_structure": "a calculated one from the Alexandria database"}, "values": {"magnetic_order": "antiferromagnetic", "kind_of_order_is_decided_in_this_method": true, "net_moment_μB_per_formula_unit": 0.0, "site_moments_μB": {"Mn": [3.94, -3.94, 3.85, -3.85], "Se2": [0.06, -0.06]}, "list_of_orders": [{"order": "spins opposed in all of the Mn–Mn pairs at 3.12 Å, none at 4.14 Å and all at 5.76 Å", "energy_meV_per_magnetic_atom": -72}, {"order": "the ground state's order (spins opposed in all of the Mn–Mn pairs at 3.12 Å, half at 4.14 Å and half at 5.76 Å)", "energy_meV_per_magnetic_atom": -69}, {"order": "spins opposed in all of the Mn–Mn pairs at 3.12 Å, none at 4.14 Å and none at 5.76 Å", "energy_meV_per_magnetic_atom": -65}, {"order": "spins opposed in all of the Mn–Mn pairs at 3.12 Å, all at 4.14 Å and none at 5.76 Å", "energy_meV_per_magnetic_atom": -15.8}, {"order": "parallel spins", "energy_meV_per_magnetic_atom": 0}]}, "ground_state": {"method": "r²SCAN+rVV10", "program": "dft", "energy_above_hull_meV_per_atom": 20}, "notes_on_the_results": {"notes": ["By their coarse meshes of k-points, the list's energies can be several meV off.", "Spins are opposed in all of the Mn–Mn pairs at 2.94 Å and in half at 4.11 Å.", "This is the lowest state found from 11 collinear starts. The list's distances and energies, per Mn, are from rougher runs with fewer k-points, on the structure relaxed from parallel spins. With the two compared states relaxed and with the full k-points, this state lies 94 meV per Mn below parallel spins. The order that is lowest in the list ends 3.1 meV per Mn above this one. The list leaves out further states, from −6.3 up. In the list, the states at −72, −65, −15.8 and 0 are metals.", "In its magnetic order, a distortion shifts atoms by up to 0.02 Å, which is averaged out in the structure that is given. Before that averaging, half of Mn has 4 Se at 2.41 to 2.49 Å and half has 4 Se (1 at 2.46 and 3 at 2.47 Å)."]}}